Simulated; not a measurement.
{"formula": "CsRb2F3", "space_group": "Immm", "property": "relaxed structure and formation energy", "method": {"name": "r²SCAN", "program": "dft", "known_error": "On oxides and halides in our tests, it missed measured formation enthalpies by 0.07 eV per atom and volumes by 1% on average. Its competing phases and elements may have used any of our builds. Put on one zero, their energies agreed within 0.13 meV per atom in nine of ten, but about one magnetic run in fifty ended in another state."}, "notes": ["A learned potential took the relaxation's first steps, and DFT finished it. No distortion of lower symmetry was looked for, except any that an order of spins or orbitals brings, so the crystal may be unstable against one.", "The hull is built from a list of measured and predicted phases of these elements, in the same method. Most of those were relaxed by a learned potential and then loosely by DFT, which in a few left the potential's cell as it was.", "A label such as F1 counts that element's sites, in the structure's order.", "The formation energy is relative to bcc Cs, bcc Rb and F₂ molecules.", "Our list of phases has no other structure of this formula, so none was compared.", "The gap of a halide in r²SCAN is typically 25 to 35% too narrow, by our tests."], "structure": {"cell": {"a": 4.069, "b": 5.78, "c": 12.237}, "sites": [["Cs", "2a", 0, 0, 0], ["Rb", "4i", 0, 0, 0.3336], ["F", "2d", 0.5, 0, 0.5], ["F", "4j", 0.5, 0, 0.1779]], "relaxed_in": "r²SCAN", "before_relaxation": {"source": "a calculated one from the Alexandria database", "space_group": "Immm", "cell": {"a": 4.136, "b": 5.866, "c": 12.426}, "sites": [["Cs", "2a", 0, 0, 0], ["Rb", "4i", 0, 0, 0.3318], ["F", "2d", 0.5, 0, 0.5], ["F", "4j", 0.5, 0, 0.1761]]}}, "values": {"formation_energy_eV_per_atom": -2.858, "energy_above_hull_meV_per_atom": 8, "cohesive_energy_eV_per_atom": 3.66, "band_gap_eV": 6.12, "gap_is_direct": true, "least_direct_gap_eV": 6.12, "density_g_per_cm3": 4.16, "volume_Å3_per_atom": 23.98, "magnetic_order": "none", "dimensions_of_bonding": 3, "is_polar": false, "nearest_neighbours_Å": {"Rb–F": 2.79, "Cs–F": 2.89}, "neighbours": {"Cs": "6 F (2 at 2.89 and 4 at 2.98 Å) [CsF₆ octahedron, angles 86 to 94°]", "Rb": "6 F (2 at 2.79, 2 at 2.88 and 2 at 2.89 Å) [RbF₆ octahedron]", "F1": "4 Rb at 2.88 Å and 2 Cs at 2.89 Å", "F2": "4 Rb (2 at 2.79 and 2 at 2.89 Å) and 2 Cs at 2.98 Å"}, "lowest_mixture_of_other_formulas": [{"formula": "RbF", "space_group": "Fm-3m", "share_of_atoms": 0.667, "formation_energy_eV_per_atom": -2.87, "structure_is_from": "the Materials Project"}, {"formula": "CsF", "space_group": "Fm-3m", "share_of_atoms": 0.333, "formation_energy_eV_per_atom": -2.856, "structure_is_from": "the Materials Project"}], "energy_above_that_mixture_meV_per_atom": 8}, "notes_on_the_results": {"notes": ["The relaxed crystal is itself among the listed phases, one from Alexandria.", "No moments survive from a start with parallel spins.", "The band gap is direct, at Γ. The valence bands are as high at the zone-boundary point k = (0, 0, 1), to within 0.01 eV. Here k is in the reciprocal axes of the conventional cell."]}, "run_times": {"relaxation_and_ground_state": ["The learned potential PET-MAD, first guess at the structure, which DFT may not use (6 atoms): 11 s on 4 vCPUs (AMD EPYC).", "r²SCAN single point, 2 runs (6 atoms): 7 s (64 k-points, spin-polarised) and 10 s (243 k-points) on 4 vCPUs (Intel Xeon).", "r²SCAN relaxation (6 atoms, 64 k-points, 4 steps): 8 s on 4 vCPUs (Intel Xeon).", "r²SCAN single point with band energies, 2 runs (6 atoms, 64 k-points): 8 s (bands at 20 k-points) and 15 s (bands at 92 k-points) on 4 vCPUs (Intel Xeon).", "Together these used 3.9 vCPU-minutes."]}}